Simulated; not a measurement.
{"formula": "BaMg2Ag2Sn2", "space_group": "R-3m", "property": "Mössbauer parameters", "of": {"nucleus": "119Sn"}, "method": {"name": "r²SCAN", "program": "dft", "known_error": "In our tests its isomer shifts missed 27 measured ones by 0.12 mm/s on average, and its splittings were typically a quarter off, and too large for tin(II)."}, "notes": ["The parameters are for atoms at rest. Velocities are for the γ ray of 23.87 keV. The splitting has the sign of eQVzz, for the excited level's tabulated quadrupole moment Q of −132 mb (Stone, IAEA, INDC(NDS)-0833, 2021).", "The isomer shift is against CaSnO₃ or SnO₂, from the density at the nucleus by a straight line that is fitted to the measured shifts of 27 sites. How well it ranks similar crystals hasn't been tested.", "Spin–orbit coupling is left out, which can move the gradients at and beside Sn. In our tests it moved some heavy elements' by next to nothing, and Bi's in Bi₂Se₃ by over half."], "values": {"sites": {"Sn": {"isomer_shift_mm_per_s": 1.91, "quadrupole_splitting_mm_per_s": 0.19, "Vzz_1e21_V_per_m2": -2.32, "asymmetry": 0, "Vzz_axis": "along c (towards a neighbouring Mg)"}}}, "structure": {"cell": {"a": 4.763, "c": 27.436}, "sites": [["Ba", "3a", 0, 0, 0], ["Mg", "6c", 0, 0, 0.1383], ["Ag", "6c", 0, 0, 0.4419], ["Sn", "6c", 0, 0, 0.2484]], "relaxed_in": "r²SCAN", "starting_structure": "a calculated one from the Alexandria database"}, "ground_state": {"method": "r²SCAN", "program": "dft", "energy_above_hull_meV_per_atom": 11, "magnetic_order": "none"}, "notes_on_the_results": {"notes": ["By Löwdin's projections, Sn's valence shell holds 1.55 s and 3.76 p electrons, of which the p orbital along the axis of Vzz holds 1.30 electrons, and the two across it 1.23 each on average. These counts move charge from anions to cations, so they compare only between sites with like neighbours, and to about 0.03 electron. In our tests an imbalance of under 0.2 electron followed the gradient poorly. In a few test crystals an s electron was worth about +3.6 mm/s of shift, and a p electron −0.4."]}, "run_times": {"this_property": ["r²SCAN single point with electric field gradients, 2 runs (7 atoms): 9 s (1,323 k-points) and 14 s (2,704 k-points) on 16 vCPUs (AMD EPYC).", "r²SCAN single point (7 atoms, 578 k-points): 24 s on 4 vCPUs (AMD EPYC).", "Together these used 7.7 vCPU-minutes."]}}